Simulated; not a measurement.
{"material": "amorphous C₈₂H₁₈ at 2.656 g/cm³", "family": "covalent amorphous films", "design": {"base": "C", "second": "H", "second_percent": 18, "third": null, "third_percent": 0, "fourth": null, "fourth_percent": 0, "packing": 86}, "nominal_atomic_percent": {"C": 82.0, "H": 18.0}, "method": "Learned potentials (NEPs) cooled 6 melts of about 111 atoms (starting temperature 4000 K) at 35 to 140 K/ps, at the design's density. Of several coolings of each, the amorphous one of lowest energy was annealed by the learned potential PET-MAD. The amorphous ones were 5 from NEP89. r²SCAN+rVV10 then relaxed each glass's atoms at 0 K. Springs hindered gas molecules from forming while it was hot, and where there is Si they also hinder any O from bonding to C or H. The density is an input. So fast a quench leaves far more dangling bonds than a real film has, and the composition may really crystallise or unmix. VASP then calculated the cells in r²SCAN+rVV10 at one k-point, without spin. A cell counts as relaxed if no force is over 0.15 eV/Å. A learned potential proposes how the ions follow a strain or a field, and directions in which it slides are pinned. That can leave one cell's modulus a fifth too high. The moduli are Voigt's averages, an upper bound. Neighbours are counted within 0.4 Å of the sum of their covalent radii but not across four-membered rings, and their means are over the atoms other than hydrogen. The mean bond length averages each kind of bond's median, and leaves out bonds to hydrogen. The formation energy is from the elements' crystals and molecules, whose runs had their own cutoff and k-meshes, with no correction. The electrons' responses are plain r²SCAN's. The spectrum is of independent electrons on a finer mesh, with the empty bands raised by HSE06's shift. The index is at 633 nm, from ε∞ in a finite field, with that spectrum's dispersion. A defect's absorption can pull a cell's index below √ε∞.", "check_against_measurements": {"summary": "Against measurements on deposited films, at their measured densities, this method's mean error, and its root-mean-square error in a change, were: Young's modulus 15% high and 31% (9 cases, and 4 with no value); index 31% high and 76% (10 cases, and 7 with no value); dielectric constant κ 4% low and 23% (13 cases, and 1 with no value). Over amorphous materials of all sorts, they were 1% high and 2% for 50 bond lengths, and 1% high and 13% for 53 coordination numbers. The index did no better than predicting no change. No formation energy or thermal conductivity was compared.", "properties": {"Young's modulus": {"bar": "missed, with an error in a change of 31%, against a bar of 22% and 143% for predicting no change", "least_change_taken_as_resolved": "37%"}, "dielectric constant κ": {"bar": "missed, with an error in a change of 23%, against a bar of 15% and 40% for predicting no change", "least_change_taken_as_resolved": "27%"}, "mean bond length": {"bar": "missed, with an error in a change of 2.7% among films, against a bar of 2% and 22% for predicting no change", "least_change_taken_as_resolved": "4%"}, "mean coordination number": {"bar": "missed, with an error in a change of 13% (15% among films), against a bar of 10% and 69% for predicting no change", "least_change_taken_as_resolved": "17%"}}, "failed": {"refractive index": "an error in a change of 76%, against a bar of 3.5% and 18% for predicting no change"}}, "caution": "Some of these results are doubtful; see the notes after them.", "density_g_per_cm3": {"mean": 2.656, "standard_error": 0.0, "cells": 5}, "youngs_modulus_gpa": {"mean": 462.73, "standard_error": 19.667, "cells": 5}, "mean_coordination": {"mean": 3.556, "standard_error": 0.055, "cells": 5}, "mean_bond_length_angstrom": {"mean": 1.506, "standard_error": 0.01, "cells": 5}, "formation_energy_ev_per_atom": {"mean": 0.454, "standard_error": 0.006, "cells": 5}, "pressure_gpa": {"mean": 9.677, "standard_error": 2.874, "cells": 5}, "reuss_lower_bound_on_youngs_modulus_gpa": 426.932, "neighbours": {"C": {"C": {"number": 3.335, "median_distance_angstrom": 1.506}, "H": {"number": 0.221, "median_distance_angstrom": 1.086}}, "H": {"C": {"number": 1.01, "median_distance_angstrom": 1.086}}}, "notes_on_the_results": {"remarks": ["1 of the 6 melts ended with crystallites or stacked layers, and is left out.", "Cell 1 gave no response to a field. Its gap in r²SCAN is under 0.25 eV, which is too narrow for a finite field.", "Cell 2 gave no response to a field. Its gap in r²SCAN is under 0.25 eV, which is too narrow for a finite field.", "Cell 3 gave no response to a field. Its gap in r²SCAN is under 0.25 eV, which is too narrow for a finite field.", "HSE06's highest filled and lowest empty levels at Γ, which may be a defect's, lie 0.47, 0.34, 0.56 eV apart in the cells. It puts the six levels on each side of the gap 0.72 eV further apart, on average, than r²SCAN does."]}, "run_times": ["melt and quenches on learned NEPs in LAMMPS, and an anneal on PET-MAD-S 1.6, 6 runs (111 to 112 atoms): 6,472 to 8,138 s each on 4 vCPUs (AMD EPYC).", "r²SCAN+rVV10 relaxation in VASP, 5 runs (111 to 112 atoms): 247 to 1,409 s each on 16 vCPUs (AMD EPYC, Intel Xeon).", "a step, with no result, 3 runs: 42 to 63 s each on 16 vCPUs (AMD EPYC, Intel Xeon).", "r²SCAN+rVV10 elastic constants in VASP, 5 runs (111 to 112 atoms): 577 to 995 s each on 16 vCPUs (AMD EPYC).", "HSE06 levels in VASP, 3 runs (111 to 112 atoms): 262 to 380 s each on 16 vCPUs (AMD EPYC, Intel Xeon).", "r²SCAN optical spectrum in VASP, 3 runs (111 to 112 atoms): 322 to 727 s each on 16 vCPUs (AMD EPYC, Intel Xeon)."]}